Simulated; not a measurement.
{"material": "amorphous HfO₂", "defect": "S in place of O", "method": "These results are calculated by density functional theory, in the hybrid HSE06 unless a key names another functional. The film is modelled by 6 periodic cells, with no surface, which were chosen from 12 for a low energy and a wide gap. First the learned potential PET-MAD-S 1.6 quenched them from the melt at about 70 K/ps, with springs to keep hot anions from pairing. r²SCAN then aged each by keeping whichever of over 100 local disturbances lowered it, and r²SCAN+rVV10 relaxed it to zero stress. Plain r²SCAN then relaxed its atoms once more. Each site is a random O atom of a cell. The film only relaxes about the defect, and isn't melted or annealed with it, so an impurity that was there during growth may be bonded otherwise. Our plane-wave PAW DFT code relaxed each charge at fixed volume and spin, first in r²SCAN (500 eV) from distorted starts and from the neighbouring charges' structures, and then in HSE06 (450 eV) from the best of those, and at some sites also from the bond that two holes make in the cell with nothing added, at Γ. Spin–orbit coupling and zero-point motion are left out. Charged cells have Kumagai and Oba's correction, and vertical levels that of Gake et al., both in our own code, with the film's dielectric constants from perturbation theory in r²SCAN, at Γ in one to three of its cells. A carrier that is trapped away from the defect gets a point charge of its own, even in a neutral cell. Where such a neutral has one pair and no spin, the defect's point charge is shifted by the dipole of the ions' moves. With a distant carrier the correction is rough, and can be off by more than the error stated below.", "known_error": "In our tests, mostly on vacancies, H and main-group guests in oxides and nitrides, a site's thermodynamic level in HSE06 moved by 0.05 eV in VASP at the same structures (root mean square), by 0.2 in a cell four times as large, and by 0.2 with 60% more starts, which moved a mean of six sites by 0.1. Most hardly moved, and a few by 1 eV or more. Those starts moved HSE06's vertical levels by 0.4 eV, and formation energies in both HSE06 and r²SCAN by 0.2, apart from two sites in Si₃N₄. Where we compared them, HSE06's gaps of such cells lay from about 1.5 eV under measured ones (SiO₂ and AlN) to about 1 over (Nb₂O₅), so whether a level near an edge is in a real film's gap isn't settled.", "check_against_measurements": "In HSE06, eleven vertical levels in amorphous oxides were 0.9 eV from measured absorption, photoemission and detrapping energies (root mean square), which misses our bar of 0.6, though an absorption also has the attraction that these leave out. The error in a change was 1.2 eV, against 2.1 for predicting none. HSE06's thermodynamic levels in two silicate glasses failed against redox potentials in melts: under 80% of pairs were in order, and changes were worse than predicting none. A melt compensates each charge and these cells don't, and the errors follow the defect's charge, by about 1 eV for each unit.", "definitions": "A level is the Fermi level at which two relaxed charges are equal in energy, whatever barrier lies between them. A vertical level keeps the atoms of its first charge, and has no attraction between electron and hole. Each method's edges are its own highest filled and lowest empty levels of the same cell with nothing added. They can be tail states, and they and the film's own traps can lie on the miscoordinated atoms that a fast quench leaves. U is the level at which a charge gains an electron less that at which it loses one. It is given only at sites where every carrier is on or beside the defect, so its mean needn't be the difference of the mean levels. A carrier counts as spread if under about half of it lies in a sphere of 15 atoms' volume. So small a cell can't hold a shallow, hydrogen-like state. A state with no unpaired electron is spin-restricted. Each method has its own state of each charge, which is the lowest that it found before any correction, except that one with a spread carrier has to be 0.7 eV lower to count, and one with a carrier trapped elsewhere 0.5 eV. Charges that weren't tried can be lower, as the film itself can trap further carriers. A bond is any contact within 0.45 Å of the covalent radii's sum that no third atom bridges at over 80°. But two cations, or two anions, that have two N or O neighbours in common count as bonded only if they share a filled orbital near the gap. Formation energies have the Fermi level at the method's own valence edge, and exchange atoms with orthorhombic S₈ and O₂ molecules. They leave out what the glass itself gained, where undoing the defect shows a gain. An atom's spin or share is that in its Voronoi cell. Where a state lists contacts between the film's cations, two that have an N or O neighbour in common appear only if they share a filled orbital near the gap. A real bond can be missing from that list.", "charges_tried": ["+2", "+1", "0", "−1"], "site": "4 of 6", "place_angstrom": [5.06, 2.26, 8.2], "bonds_of_the_O_that_was_there_in_r2scan": "Hf at 2.07, Hf at 2.11, Hf at 2.14 Å", "the_host_cells_atoms_by_number_of_bonds_in_r2scan": {"Hf": {"5": 1, "6": 12, "7": 23}, "O": {"2": 1, "3": 48, "4": 23}}, "structure_before_relaxing_made_from_the_r2scan_host": {"lattice_angstrom": [[10.731, 0.354, -0.204], [0.352, 11.184, -0.263], [-0.196, -0.263, 11.079]], "positions_angstrom": {"Hf1": [8.15, 4.39, 10.36], "Hf2": [6.52, 8.17, 0.96], "Hf3": [5.05, 9.75, 4.28], "Hf4": [5.68, 4.62, 1.51], "Hf5": [9.13, 2.59, 6.93], "Hf6": [9.93, 0.0, 9.22], "Hf7": [9.82, 0.9, 3.98], "Hf8": [9.76, 9.43, 1.29], "Hf9": [4.0, 7.22, 2.78], "Hf10": [4.37, 0.43, 7.4], "Hf11": [1.1, 4.89, 3.71], "Hf12": [6.21, 9.71, 9.57], "Hf13": [2.88, 9.16, 7.96], "Hf14": [6.88, 1.65, 9.15], "Hf15": [8.8, 4.62, 2.67], "Hf16": [0.75, 5.02, 8.54], "Hf17": [2.84, 2.95, 1.49], "Hf18": [4.22, 3.53, 9.6], "Hf19": [8.93, 1.56, 1.19], "Hf20": [5.09, 0.73, 1.25], "Hf21": [7.72, 10.66, 6.11], "Hf22": [0.79, 6.07, 0.69], "Hf23": [3.02, 6.62, 5.92], "Hf24": [1.5, 8.84, 3.81], "Hf25": [3.48, 6.77, 10.52], "Hf26": [1.32, 0.41, 6.57], "Hf27": [8.81, 7.66, 9.38], "Hf28": [3.44, 3.35, 5.3], "Hf29": [8.58, 8.11, 4.08], "Hf30": [6.67, 1.88, 3.67], "Hf31": [6.2, 4.93, 4.94], "Hf32": [9.03, 5.56, 6.01], "Hf33": [1.25, 0.03, 1.23], "Hf34": [10.7, 8.42, 6.75], "Hf35": [1.67, 1.64, 9.66], "Hf36": [5.88, 6.75, 8.15], "O37": [5.63, 9.95, 0.49], "O38": [5.1, 6.67, 1.01], "O39": [7.47, 6.11, 9.5], "O40": [10.81, 1.42, 2.28], "O41": [2.19, 3.48, 8.79], "O42": [7.95, 0.95, 5.09], "O43": [9.07, 11.05, 2.36], "O44": [10.54, 1.93, 5.62], "O45": [8.76, 2.49, 3.21], "O46": [7.03, 6.04, 6.59], "O47": [2.13, 6.72, 3.82], "O48": [0.91, 9.97, 7.49], "O49": [4.83, 2.74, 2.04], "O50": [7.5, 5.55, 1.09], "O51": [7.88, 6.13, 4.14], "O52": [3.53, 10.28, 5.97], "O53": [2.49, 0.38, 8.3], "O54": [5.38, 7.78, 9.98], "O55": [5.5, 0.1, 5.78], "O56": [1.67, 4.58, 1.75], "O57": [1.22, 2.21, 0.44], "O58": [6.34, -0.13, 8.14], "O59": [2.55, 7.16, 1.2], "O60": [8.18, 8.28, 2.1], "O61": [4.12, 7.58, 7.42], "O62": [6.98, 1.55, 1.65], "O63": [10.22, 4.3, 7.11], "O64": [2.44, 3.2, 3.6], "O65": [2.91, 1.73, 6.24], "O66": [9.73, 9.28, 8.5], "O67": [1.78, 5.71, 10.11], "O68": [10.23, 11.03, 0.0], "O69": [3.05, 0.75, 1.72], "O70": [9.72, 6.76, 7.74], "O71": [7.91, 3.78, 5.74], "O72": [10.1, 5.19, 10.02], "O73": [3.5, 1.85, 10.62], "O74": [8.49, 0.78, 7.7], "O75": [9.36, 9.54, 5.64], "O76": [4.84, 5.41, 3.28], "O77": [4.58, 10.01, 8.48], "O78": [1.73, 8.3, 5.84], "O79": [1.09, 10.66, 4.57], "O80": [3.34, 9.27, 3.18], "O81": [6.86, 3.97, 3.11], "O82": [3.91, 4.5, 0.41], "O83": [5.89, 0.49, 10.49], "O84": [5.64, 8.46, 2.71], "O85": [1.08, 9.51, 1.84], "O86": [5.39, 2.95, 4.89], "O87": [10.1, 4.61, 4.29], "O88": [6.19, 3.38, 10.49], "O89": [7.15, 8.39, 8.21], "O90": [10.33, 7.99, -0.09], "O91": [2.65, 8.36, 9.71], "O92": [4.42, 7.64, 4.81], "O93": [6.98, 9.12, 4.89], "O94": [10.78, 1.75, 8.21], "O95": [1.06, -0.29, 10.27], "O96": [4.49, 5.06, 6.08], "O97": [8.91, 12.51, 9.95], "O98": [8.02, 9.16, -0.31], "O99": [4.52, 5.47, 9.13], "O100": [-0.42, 8.39, 3.39], "O101": [1.52, 6.6, 7.56], "O102": [5.43, 0.21, 3.24], "O103": [2.0, 4.79, 5.6], "O104": [8.94, 3.34, 11.97], "O105": [10.29, 6.02, 2.15], "O106": [8.04, 3.32, 8.59], "O107": [10.03, 7.14, 5.25], "S108": [5.06, 2.26, 8.2]}}, "gap_in_hse06_ev": 5.55, "gap_in_r2scan_ev": 4.42, "levels": [{"charges": "+2/+1", "above_valence_edge_in_hse06_ev": 2.12, "below_conduction_edge_in_hse06_ev": 3.43, "above_valence_edge_in_r2scan_ev": 1.2, "notes_on_hse06": ["Here a carrier lies mainly on the film's atoms beyond the defect's first neighbours at charge +2 and +1, in a trap that the film has anyway or that the defect made."]}, {"charges": "+1/0", "above_valence_edge_in_hse06_ev": 1.05, "below_conduction_edge_in_hse06_ev": 4.5, "above_valence_edge_in_r2scan_ev": 0.56, "notes_on_hse06": ["Here a carrier lies mainly on the film's atoms beyond the defect's first neighbours at charge +1, in a trap that the film has anyway or that the defect made."]}, {"charges": "0/−1", "above_valence_edge_in_hse06_ev": 4.91, "below_conduction_edge_in_hse06_ev": 0.64, "above_valence_edge_in_r2scan_ev": 4.07, "notes_on_hse06": ["Here the spin changes on the atoms beside the S, and hardly on the S itself."]}, {"charges": "+2/0", "above_valence_edge_in_hse06_ev": 1.59, "below_conduction_edge_in_hse06_ev": 3.96, "above_valence_edge_in_r2scan_ev": 0.88, "notes_on_hse06": ["Here a carrier lies mainly on the film's atoms beyond the defect's first neighbours at charge +2, in a trap that the film has anyway or that the defect made."]}], "vertical_levels": [{"from_charge": "−1", "to_charge": "0", "above_valence_edge_in_hse06_ev": 4.0, "below_conduction_edge_in_hse06_ev": 1.55}], "states_in_hse06": [{"charge": "+2", "unpaired_electrons": 0, "carriers": "some trapped elsewhere in the film", "lowest_of_the_charges_tried_at_fermi_levels": "below 1.59 eV", "formation_energy_in_r2scan_ev": 1.5, "correction_included_in_hse06_ev": 0.53, "bonds_of_the_added_S": "Hf at 2.49, Hf at 2.54, Hf at 2.60, Hf at 2.98 Å", "new_bonds_between_anions": ["O43–O62 at 1.44 Å"], "trapped_pairs": [{"what": "two holes, in a new bond", "mainly_on": [{"atom": "O43", "from_the_added_atom_angstrom": 6.7, "bonds": "O at 1.44, Hf at 2.27, Hf at 2.30, Hf at 2.38 Å"}, {"atom": "O62", "from_the_added_atom_angstrom": 5.9, "bonds": "O at 1.44, Hf at 2.19, Hf at 2.50 Å"}]}], "other_minima": [{"uncorrected_energy_over_this_in_hse06_ev": 0.73, "unpaired_electrons": 0}, {"uncorrected_energy_over_this_in_hse06_ev": 1.65, "unpaired_electrons": 2}, {"uncorrected_energy_over_this_in_hse06_ev": 1.85, "unpaired_electrons": 2}], "unpaired_electrons_tried_in_either_method": [0, 2], "starts": {"HSE06": 4, "r²SCAN": 18}, "largest_force_ev_per_angstrom": 0.044, "relaxed_positions_of_atoms_that_moved_over_0.15_angstrom": {"Hf3": [4.9, 9.81, 4.2], "Hf4": [5.85, 4.51, 1.63], "Hf5": [9.25, 2.67, 7.02], "Hf6": [10.04, -0.14, 9.17], "Hf7": [9.86, 0.73, 3.88], "Hf8": [9.62, 9.46, 1.12], "Hf9": [4.06, 7.11, 2.86], "Hf13": [2.77, 9.37, 8.56], "Hf14": [7.08, 1.54, 9.19], "Hf15": [8.94, 4.54, 2.66], "Hf16": [0.73, 5.1, 8.67], "Hf18": [4.25, 3.56, 9.84], "Hf19": [9.93, 1.75, 0.98], "Hf20": [4.97, 0.68, 1.11], "Hf21": [7.71, 10.78, 6.01], "Hf22": [0.84, 6.37, 0.91], "Hf23": [2.98, 6.8, 6.08], "Hf24": [1.34, 8.79, 3.74], "Hf27": [8.74, 7.55, 9.29], "Hf28": [3.44, 3.49, 5.52], "Hf29": [8.49, 8.24, 4.11], "Hf30": [6.24, 1.66, 3.81], "Hf33": [1.65, -0.94, 1.13], "O38": [5.24, 6.57, 1.01], "O40": [11.1, 0.44, 2.2], "O41": [2.15, 3.52, 9.04], "O42": [7.93, 0.83, 4.73], "O43": [8.82, 11.53, 1.72], "O44": [10.4, 1.75, 5.6], "O45": [9.71, 2.51, 2.9], "O49": [5.0, 2.53, 2.09], "O50": [7.61, 5.46, 1.21], "O52": [3.62, 10.35, 5.83], "O55": [5.52, 0.37, 5.56], "O57": [1.05, 2.13, 0.49], "O59": [2.8, 6.95, 1.3], "O61": [3.93, 7.72, 7.69], "O62": [7.28, 1.16, 1.94], "O64": [2.6, 3.32, 3.67], "O65": [2.78, 1.76, 6.15], "O67": [1.72, 5.92, 10.23], "O68": [10.66, 10.73, -0.17], "O69": [2.98, 0.55, 1.48], "O72": [10.0, 5.33, 9.91], "O75": [9.22, 9.53, 5.75], "O76": [5.07, 5.41, 3.35], "O77": [4.53, 10.15, 8.61], "O78": [1.56, 8.23, 5.67], "O80": [3.05, 9.37, 2.86], "O81": [7.09, 3.72, 3.18], "O82": [3.95, 4.4, 0.66], "O85": [0.87, 8.48, 1.68], "O86": [5.3, 3.08, 4.88], "O90": [10.03, 7.85, -0.09], "O91": [2.69, 8.58, 10.41], "O92": [4.23, 7.85, 4.8], "O93": [6.87, 9.23, 4.84], "O95": [1.32, -0.43, 10.17], "O96": [4.56, 5.33, 6.13], "O97": [9.1, 12.27, 10.0], "O100": [-0.76, 9.25, 3.45], "O101": [1.47, 6.75, 7.69], "O102": [5.13, 0.11, 3.12], "O103": [2.03, 4.94, 5.69], "O104": [9.09, 3.4, 11.85], "O105": [10.34, 6.13, 2.28], "O106": [8.2, 3.24, 8.77], "O107": [10.01, 7.26, 5.12], "S108": [5.26, 2.7, 7.74]}}, {"charge": "+1", "unpaired_electrons": 1, "carriers": "some trapped elsewhere in the film", "formation_energy_in_r2scan_ev": 2.7, "correction_included_in_hse06_ev": 0.18, "bonds_of_the_added_S": "Hf at 2.51, Hf at 2.55, Hf at 2.56, Hf at 2.93 Å", "atoms_with_most_spin": [{"atom": "O92", "spin": 0.71, "from_the_added_atom_angstrom": 5.9, "bonds": "Hf at 2.18, Hf at 2.25, Hf at 2.29 Å"}, {"atom": "O80", "spin": 0.28, "from_the_added_atom_angstrom": 6.6, "bonds": "Hf at 2.01, Hf at 2.11, Hf at 2.16 Å"}], "other_minima": [{"uncorrected_energy_over_this_in_hse06_ev": 0.65, "unpaired_electrons": 1, "carriers": "on or beside the defect"}, {"uncorrected_energy_over_this_in_hse06_ev": 2.55, "unpaired_electrons": 1}], "unpaired_electrons_tried_in_either_method": [1], "starts": {"HSE06": 3, "r²SCAN": 16}, "largest_force_ev_per_angstrom": 0.011, "relaxed_positions_of_atoms_that_moved_over_0.15_angstrom": {"Hf3": [5.14, 9.86, 4.15], "Hf18": [4.17, 3.63, 9.72], "Hf23": [2.9, 6.54, 5.97], "O65": [2.84, 1.63, 6.12], "O80": [3.34, 9.16, 3.3], "O92": [4.3, 7.81, 4.77], "O96": [4.46, 5.16, 5.9], "S108": [5.22, 2.72, 7.63]}}, {"charge": "0", "unpaired_electrons": 0, "lowest_of_the_charges_tried_at_fermi_levels": "above 1.59 eV and below 4.91 eV", "formation_energy_in_r2scan_ev": 3.26, "bonds_of_the_added_S": "Hf at 2.51, Hf at 2.54, Hf at 2.55, Hf at 2.94 Å", "unpaired_electrons_tried_in_either_method": [0], "starts": {"HSE06": 1, "r²SCAN": 12}, "largest_force_ev_per_angstrom": 0.045, "relaxed_positions_of_atoms_that_moved_over_0.15_angstrom": {"O65": [2.83, 1.62, 6.11], "S108": [5.22, 2.69, 7.63]}}, {"charge": "−1", "unpaired_electrons": 1, "carriers": "on or beside the defect", "lowest_of_the_charges_tried_at_fermi_levels": "above 4.91 eV", "formation_energy_in_r2scan_ev": 7.33, "correction_included_in_hse06_ev": 0.0, "bonds_of_the_added_S": "Hf at 2.46, Hf at 2.54, Hf at 2.56, Hf at 2.81 Å", "atoms_with_most_spin": [{"atom": "Hf14", "spin": 0.31, "from_the_added_atom_angstrom": 2.6, "bonds": "O at 2.04, O at 2.04, O at 2.11, O at 2.18, O at 2.36, O at 2.41, S at 2.56 Å"}, {"atom": "Hf18", "spin": 0.26, "from_the_added_atom_angstrom": 2.5, "bonds": "O at 2.04, O at 2.05, O at 2.10, O at 2.15, O at 2.35, S at 2.46 Å"}], "unpaired_electrons_tried_in_either_method": [1], "starts": {"HSE06": 1, "r²SCAN": 8}, "largest_force_ev_per_angstrom": 0.04, "relaxed_positions_of_atoms_that_moved_over_0.15_angstrom": {"Hf10": [4.31, 0.3, 7.33], "O65": [2.79, 1.59, 6.05], "O86": [5.35, 3.0, 4.71], "O88": [6.22, 3.45, 10.62], "S108": [5.16, 2.68, 7.54]}}]}